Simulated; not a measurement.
{"formula": "Ni9Cu2Zn", "space_group": "P4/mmm", "property": "plasma frequency and Fermi velocity", "method": {"name": "r²SCAN", "program": "The DFT code and BoltzTraP2 26.3.1", "known_error": "In our tests on 28 metals, its plasma frequencies missed the measured ones by 13% in the median and were mostly too high, most of all in the magnets Fe and FeSn, at 1.7 and 2.6 times the measured."}, "notes": ["BoltzTraP2 interpolated the bands from 980 irreducible k-points. The sums over the Fermi surface are at 300 K, without spin–orbit coupling. The plasma frequency is Drude's, unscreened. All electrons are taken to have one mean free path λ, which isn't calculated. Correlations that make electrons heavier are left out.", "These are the figures of the magnetic order that is given, and can change much with that order.", "The remaining notes are on the crystal's structure and ground state.", "r²SCAN can give a metal moments that are too large, or that the real one lacks, and can choose the wrong order."], "structure": {"cell": {"a": 3.508, "c": 10.52}, "sites": [["Ni", "1a", 0, 0, 0], ["Ni", "2e", 0, 0.5, 0.5], ["Ni", "2g", 0, 0, 0.3343], ["Ni", "4i", 0, 0.5, 0.1691], ["Cu", "2h", 0.5, 0.5, 0.3345], ["Zn", "1c", 0.5, 0.5, 0]], "relaxed_in": "r²SCAN", "starting_structure": "a calculated one from the Alexandria database"}, "values": {"plasma_frequency_eV": 5.55, "rms_fermi_velocity_1e5_m_per_s": 4.02, "resistivity_times_mean_free_path_1e-16_ohm_m2": 7.8, "lowest_plasma_frequency_eV": 5.54, "highest_plasma_frequency_eV": 5.56, "resistivity_times_mean_free_path_along_best_axis_1e-16_ohm_m2": 7.73, "resistivity_times_mean_free_path_along_worst_axis_1e-16_ohm_m2": 7.94, "spin_polarisation_of_current_percent": 39}, "ground_state": {"method": "r²SCAN", "program": "dft", "energy_above_hull_meV_per_atom": 44, "magnetic_order": "ferromagnetic"}, "notes_on_the_results": {"notes": ["The plasma frequency is 5.54 eV in the ab plane and 5.56 along c, with a root mean square of 5.55.", "The resistivity times λ is 7.73 × 10⁻¹⁶ Ω m² in the ab plane and 7.94 along c, with a harmonic mean of 7.80.", "The mean plasma frequency is 4.63 eV for the majority spin and 3.06 eV for the minority spin, which add in squares. In these sums the two spins have 0.18 and 0.61 states per eV and atom, with root-mean-square velocities of 7.11 and 2.51 × 10⁵ m/s. With one relaxation time, the current's spin polarisation is 39%, in favour of the majority spin."]}, "run_times": {"this_property": ["r²SCAN single point with band energies, 10 runs (12 atoms, 726 k-points, spin-polarised): from 16 s (bands at 185 k-points) to 66 s (bands at 320 k-points) on 16 vCPUs, summing to 6.3 min.", "BoltzTraP2, band interpolation and Boltzmann transport, 4 runs (12 atoms): from 24 s (27 bands, 72 irreducible k-points) to 32 s (28 bands, 980 irreducible k-points) on 4 vCPUs (AMD EPYC), summing to 1.8 min.", "Together these used 1.8 vCPU-hours."]}}